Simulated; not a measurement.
{"formula": "MnGa2Se2S2", "space_group": "C2", "property": "magnetic ordering temperature, exchange couplings and magnons", "method": {"name": "r²SCAN fit to collinear orders' energies, with a classical Monte Carlo", "program": "The DFT code and UppASD 6.0.2", "known_error": "On insulators in our tests, it came within a quarter of the measured ordering temperature for 8 of 17, and was mostly too high."}, "notes": ["These values belong to the calculated collinear order, which may well not be the real one, and another order would have others.", "The couplings are from the energies of collinear orders, with the relaxed crystal held. 18 runs were made, in cells of up to 28 atoms. The k-meshes have 16 to 36 points.", "The Curie–Weiss temperature is much rougher than an ordering temperature, and can have the wrong sign where couplings compete.", "With the same couplings, quantum spins S would have mean-field and Curie–Weiss temperatures (S + 1)/S times as large as these classical ones.", "For Cr, Mn, Fe and Ni, r²SCAN's couplings are about 1.2 to 2.2 times too strong (judging by Alaei et al., arXiv:2504.15764). Classical spins order too low, which partly hides that in the temperature.", "The remaining notes are on the crystal's structure and ground state.", "r²SCAN can choose the wrong magnetic order, or give one to a crystal that really has none."], "caution": "Some of these results are doubtful; see the notes after them.", "values": {"neel_temperature_K": null}, "structure": {"cell": {"a": 7.829, "b": 10.535, "c": 5.525, "beta": 133.8}, "sites": [["Mn", "2a", 0, 0, 0], ["Ga", "2a", 0, 0.5078, 0], ["Ga", "2b", 0, 0.2632, 0.5], ["Se", "4c", 0.232, 0.6437, 0.4867], ["S", "4c", 0.2311, 0.3793, 0.9875]], "relaxed_in": "r²SCAN", "starting_structure": "a calculated one from the Open Quantum Materials Database"}, "ground_state": {"method": "r²SCAN", "program": "dft", "energy_above_hull_meV_per_atom": 4, "magnetic_order": "antiferromagnetic"}, "notes_on_the_results": {"notes": ["The fit is too poor for any of the figures below to be given as a value. Such a misfit comes from couplings of more than two spins, from orbitals that are filled differently in different orders, or from longer couplings than could be fitted.", "They are fitted to E = −Σ J e·e over pairs of unit vectors, so a positive J favours parallel spins. There are 6 couplings, out to 8.0 Å, which take in those of longer bonds. Of the couplings, 2 are too small to tell from none, and taken as none. The fit misses the energies by 0.76 meV per spin, where those energies span 8.6 meV per spin. The spins are Mn 5.0 μB, by the orders' net moments.", "The chief couplings in meV, each with the first atom's number of such neighbours and how their spins lie: Mn–Mn −0.96 (2 at 5.65 Å, opposed), −0.53 (4 at 6.61 Å, half opposed), −1.27 (2 at 7.83 Å, opposed), −1.56 (2 at 7.98 Å, opposed).", "All of one atom's couplings add up to: Mn +7.59 meV. In such a sum each counts as positive where it favours this order. In the model, parallel spins lie 8.6 meV per spin above this order, with the structure held.", "Cooled in UppASD, the model ends in a spiral or canted state, 0.08 meV per spin below this order. That gain is 2.0% of the cooled state's energy. In that state the Mn–Mn pairs at 6.61 Å that are parallel in this order have a mean cosine of −0.17, and the Mn–Mn pairs at 6.61 Å that are opposed in this order have a mean cosine of −0.09. The gain is under twice what the fit misses its own energies by, so it doesn't show which state is really lower.", "In a classical Monte Carlo (UppASD) the cooled state orders at 19 K, against 29 K in mean field. That state isn't the collinear order that was calculated. The Curie–Weiss temperature is −38 K for these classical spins.", "The remaining notes are on the crystal's structure and ground state.", "Without a U, the gap in r²SCAN of a compound with moments on an open d shell can be several times too narrow."]}, "run_times": {"this_property": ["r²SCAN single point, 10 runs (14 atoms, spin-polarised): from 17 s to 34 s (both of those: 36 k-points) on 4 vCPUs (AMD EPYC), summing to 4.5 min.", "r²SCAN single point, 8 runs (28 atoms, 16 k-points, spin-polarised): 12 to 15 s each on 16 vCPUs (AMD EPYC), summing to 1.8 min.", "UppASD, classical Heisenberg Monte Carlo temperature scan with the model's ground state (2 spins and 10 couplings per cell, supercells of some thousands of spins): 4.1 min on 16 vCPUs (AMD EPYC).", "Together these used 1.9 vCPU-hours."]}}